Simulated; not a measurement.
{"formula": "Cs6Dy21S34Cl", "space_group": "C2/m", "property": "band gap", "method": {"name": "HSE06, without phonons or spin–orbit coupling", "program": "our DFT code", "known_error": "In our tests on six semiconductors with 4f electrons in the core, HSE06's gap was narrower than the measured one, mostly an edge of absorption, by 0.35 eV on average and by up to 0.6."}, "notes": ["Real 4f levels can lie within the gap, and absorb light below it.", "Coordinates of k are in the reciprocal axes of the conventional cell.", "The remaining notes are on the crystal's structure and ground state.", "Dy is calculated as trivalent, with its 4f electrons held in the core, so their moment and levels are left out. Its PAW file is pslibrary's, regenerated with an added f projector that was set by agreement with VASP."], "values": {"band_gap_eV": 2.75, "gap_type": "direct", "valence_top_at": "zone-boundary point k = (0, 1, 0)", "conduction_bottom_at": "zone-boundary point k = (0, 1, 0)", "least_direct_gap_eV": 2.75}, "structure": {"cell": {"a": 17.134, "b": 19.498, "c": 12.983, "beta": 128.68}, "sites": [["Cs", "4i", 0.2686, 0, 0.4154], ["Cs", "8j", 0.0716, 0.3773, 0.7294], ["Dy", "2a", 0, 0, 0], ["Dy", "4g", 0, 0.1986, 0], ["Dy", "4g", 0, 0.4003, 0], ["Dy", "4h", 0, 0.1002, 0.5], ["Dy", "4i", 0.2571, 0, 0.7427], ["Dy", "8j", 0.1278, 0.2005, 0.3766], ["Dy", "8j", 0.1371, 0.1018, 0.8934], ["Dy", "8j", 0.2454, 0.2089, 0.751], ["S", "4i", 0.0739, 0, 0.6924], ["S", "4i", 0.1843, 0, 0.0612], ["S", "4i", 0.442, 0, 0.8197], ["S", "8j", 0.051, 0.1003, 0.1816], ["S", "8j", 0.0607, 0.1938, 0.6889], ["S", "8j", 0.07, 0.2971, 0.1862], ["S", "8j", 0.183, 0.1041, 0.5632], ["S", "8j", 0.1843, 0.1982, 0.0635], ["S", "8j", 0.1886, 0.2987, 0.5578], ["S", "8j", 0.1894, 0.3999, 0.0764], ["Cl", "2d", 0, 0.5, 0.5]], "relaxed_in": "r²SCAN+rVV10", "starting_structure": "a measured one from the Crystallography Open Database"}, "ground_state": {"method": "r²SCAN+rVV10", "program": "our DFT code", "energy_above_hull_meV_per_atom": 0, "band_gap_eV": 2.19, "magnetic_order_without_4f_moments": "none"}, "notes_on_the_results": {"notes": ["The valence bands are as high at the zone-boundary point k = (0, 0, 0.5), to within 0.01 eV.", "The conduction bands are as low at the zone-boundary point k = (0.5, 0.5, −0.5), to within 0.01 eV."]}, "run_times": {"this_property": ["Our DFT code, HSE06 single point with band energies (62 atoms, 4 k-points, bands at 5 k-points): 31 min on 32 vCPUs (Intel Xeon)."]}}